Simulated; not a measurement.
{"formula": "Sr2Ca2As2O", "space_group": "I4/mmm", "property": "infrared spectrum", "method": {"name": "r²SCAN+rVV10, from the harmonic vibrations at Γ and the Born charges, with the response to a field in r²SCAN", "program": "dft", "known_error": "In our tests of r²SCAN on 200 measured infrared and Raman lines of 41 crystals, half of the frequencies were within 1.6% and nine in ten within 7%, soft ones worst, but no intensity was compared with a measurement."}, "notes": ["By symmetry, the optical modes are 2A1g + 2Eg, seen in Raman spectra alone; 3A2u + 4Eu, seen in infrared spectra alone; and B2u, seen in neither.", "Only a few kinds of bond are examined in naming a mode's motion, so it may also stretch others.", "The lines are at their harmonic, transverse frequencies. Stability away from Γ wasn't calculated. Intensities are areas, averaged over directions and for a mole of the formula as it's written. A relative one has the largest as 100, and is null where symmetry forbids the line. Brackets give the direction of the field that is absorbed. Only the main shares of the kinetic energy are given.", "The remaining notes are on the crystal's structure and ground state.", "The gap in r²SCAN+rVV10 is typically 20 to 30% too narrow, by our tests."], "values": {"infrared_active_lines": 7, "strongest_line_cm-1": 389, "its_intensity_km_per_mol": 1359, "total_intensity_km_per_mol": 3588, "highest_polar_longitudinal_frequency_cm-1": 431, "lines": [{"frequency_cm-1": 91, "symmetry": "Eg", "relative_intensity": null, "raman_active": true, "kinetic_energy": "Sr 63%, As 37%"}, {"frequency_cm-1": 104, "symmetry": "Eu (⊥ c)", "relative_intensity": 22, "raman_active": false, "kinetic_energy": "Sr 57%, As 24%, Ca 18%"}, {"frequency_cm-1": 124, "symmetry": "Eg", "relative_intensity": null, "raman_active": true, "kinetic_energy": "As 63%, Sr 37%"}, {"frequency_cm-1": 128, "symmetry": "A2u (∥ c)", "relative_intensity": 38, "raman_active": false, "kinetic_energy": "Sr 52%, As 34%"}, {"frequency_cm-1": 137, "symmetry": "A1g", "relative_intensity": null, "raman_active": true, "kinetic_energy": "Sr 99%"}, {"frequency_cm-1": 144, "symmetry": "Eu (⊥ c)", "relative_intensity": 51, "raman_active": false, "kinetic_energy": "Ca 57%, As 40%"}, {"frequency_cm-1": 145, "symmetry": "B2u", "relative_intensity": null, "raman_active": false, "kinetic_energy": "Ca 100%"}, {"frequency_cm-1": 162, "symmetry": "A1g", "relative_intensity": null, "raman_active": true, "kinetic_energy": "As 99%"}, {"frequency_cm-1": 174, "symmetry": "A2u (∥ c)", "relative_intensity": 3, "raman_active": false, "kinetic_energy": "Ca 41%, As 30%, O 28%"}, {"frequency_cm-1": 252, "symmetry": "Eu (⊥ c)", "relative_intensity": 17, "raman_active": false, "kinetic_energy": "Ca 84%"}, {"frequency_cm-1": 300, "symmetry": "A2u (∥ c)", "relative_intensity": 33, "raman_active": false, "kinetic_energy": "O 54%, Ca 39%"}, {"frequency_cm-1": 389, "symmetry": "Eu (⊥ c)", "relative_intensity": 100, "raman_active": false, "kinetic_energy": "O 78%, Ca 22%", "motion": "stretches Ca–O"}]}, "structure": {"cell": {"a": 4.6, "c": 16.058}, "sites": [["Sr", "4e", 0, 0, 0.1702], ["Ca", "4c", 0, 0.5, 0], ["As", "4e", 0, 0, 0.3682], ["O", "2a", 0, 0, 0]], "relaxed_in": "r²SCAN+rVV10", "starting_structure": "a calculated one, made by putting other elements into a structure from the Materials Project or the Crystallography Open Database and relaxing it with the learned potential PET-OMat"}, "ground_state": {"method": "r²SCAN+rVV10", "program": "dft", "energy_above_hull_meV_per_atom": 0, "magnetic_order": "none"}, "notes_on_the_results": {"notes": ["The Born charges, as means over directions and each element's atoms, are 2.34 for Sr, 2.27 for Ca, −3.09 for As and −3.05 for O."]}, "run_times": {"this_property": ["r²SCAN+rVV10 finite-difference Γ-point phonons with their ground state (7 atoms, 147 k-points): 24 s on 16 vCPUs (AMD EPYC).", "r²SCAN DFPT permittivity and Born charges with their ground state (7 atoms, 147 k-points, 1,176-point k-mesh for the density and further k-points of its own for the field's response): 40 s on 16 vCPUs (AMD EPYC).", "Together these used 17 vCPU-minutes."]}}